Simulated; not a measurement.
{"formula": "CaPt3Ge", "space_group": "P4mm", "property": "electric field gradients and quadrupole couplings", "method": {"name": "r²SCAN", "program": "dft", "known_error": "These runs use's own PAW data, which differ from the ground state's."}, "notes": ["The gradients are for atoms at rest. Vzz is the tensor's principal value of largest size. A coupling is the size of eQVzz/h, for the isotope's tabulated quadrupole moment Q (Stone, IAEA, INDC(NDS)-0833, 2021). A site's number counts its element's sites in the structure's order.", "Spin–orbit coupling is left out, which can move the gradients at and beside Pt. In our tests it moved some heavy elements' by next to nothing, and Bi's in Bi₂Se₃ by over half."], "caution": "Some of these results are doubtful; see the notes after them.", "values": {"sites": {"Ca": {"Vzz_1e21_V_per_m2": 1.9, "asymmetry": 0.0, "isotope": "43Ca", "quadrupole_coupling_size_MHz": 1.87, "highest_NQR_line_MHz": 0.401}, "Pt1": {"Vzz_1e21_V_per_m2": -21.6, "asymmetry": 0.0, "Vzz_axis": "along c (towards a neighbouring Ge)"}, "Pt2": {"Vzz_1e21_V_per_m2": 11.9, "asymmetry": 0.58, "Vzz_axis": "along c"}, "Ge": {"Vzz_1e21_V_per_m2": -8.44, "asymmetry": 0.0, "isotope": "73Ge", "quadrupole_coupling_size_MHz": 40.0, "highest_NQR_line_MHz": 6.66}}}, "structure": {"cell": {"a": 4.061, "c": 5.609}, "sites": [["Ca", "1a", 0, 0, 0], ["Pt", "1b", 0.5, 0.5, 0.1338], ["Pt", "2c", 0.5, 0, 0.4709], ["Ge", "1b", 0.5, 0.5, 0.7185]], "relaxed_in": "r²SCAN", "starting_structure": "a calculated one, made by putting other elements into a structure from the Materials Project or the Crystallography Open Database and relaxing it with the learned potential PET-OMat"}, "ground_state": {"method": "r²SCAN", "program": "dft", "energy_above_hull_meV_per_atom": 0, "magnetic_order": "none"}, "notes_on_the_results": {"notes": ["By Löwdin's projections in the DFT code, Pt1's d orbitals hold 9.11 electrons, and dxy + dx²−y² − (dxz + dyz)/2 − dz² is +0.19, with z along the axis of Vzz; Pt2's d orbitals hold 9.05 electrons, and dxy + dx²−y² − (dxz + dyz)/2 − dz² is −0.04, with z along the axis of Vzz. These counts move charge from anions to cations, so they compare only between sites with like neighbours, and to about 0.03 electron. A positive imbalance makes Vzz more positive, but uneven p orbitals, which aren't counted, often outweigh it.", "The gradient at Pt1 and Pt2 is what is left of large parts that cancel.", "At Ca and Ge, a coarser mesh of k-points may change the gradient by up to a quarter, or by 0.04 × 10²¹ V/m² where it is small.", "We haven't compared a gradient at Pt1 and Pt2 with measurement, so the known error doesn't cover it."]}, "run_times": {"this_property": ["r²SCAN single point with electric field gradients (5 atoms, 4,000 k-points): 59 s on 4 vCPUs (Intel Xeon).", "r²SCAN single point with electric field gradients on a coarser k-mesh as a check (5 atoms, 1,936 k-points): 14 s on 4 vCPUs (Intel Xeon).", "r²SCAN single point (5 atoms, 864 k-points): 19 s on 4 vCPUs (AMD EPYC).", "Together these used 6.1 vCPU-minutes."]}}